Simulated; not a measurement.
{"formula": "BaGa4O7", "space_group": "Pmn2_1", "property": "point defect", "of": {"defect": "C on O's site", "site": ["O", "4b", 0.2319, 0.8505, 0.3551]}, "method": {"name": "r²SCAN supercell at one k-point, searched from several starting structures in PBEsol, corrected for its size, and set against HSE06's band edges", "program": "VASP 6.6.1, with our DFT code for the band edges and the permittivity, and pydefect 0.10.1 for the correction", "known_error": "Twenty-four acceptors' levels were 0.26 eV from measured ones on average, and mostly too deep; formation energies were 0.5 eV off for Schottky and Frenkel pairs, nearly all in halides, and a like calculation of neutral oxygen vacancies was 0.8 eV off."}, "notes": ["The remaining notes are on the crystal's structure and ground state.", "The gap in r²SCAN is typically 20 to 30% too narrow, by our tests."], "caution": "Some of these results are doubtful; see the notes after them.", "values": {"stable_charges": null, "transition_levels": null, "formation_energy_with_fermi_level_at_valence_band_top_eV": null, "formation_energy_with_fermi_level_in_mid_gap_eV": null}, "structure": {"cell": {"a": 13.109, "b": 5.237, "c": 4.985}, "sites": [["Ba", "2a", 0, 0.1772, 0], ["Ga", "4b", 0.1172, 0.6782, 0.4955], ["Ga", "4b", 0.249, 0.1871, 0.4841], ["O", "2a", 0, 0.8244, 0.3799], ["O", "4b", 0.1265, 0.7232, 0.8597], ["O", "4b", 0.1282, 0.3399, 0.4109], ["O", "4b", 0.2319, 0.8505, 0.3551]], "relaxed_in": "r²SCAN", "starting_structure": "a calculated one from the Alexandria database"}, "ground_state": {"method": "r²SCAN", "program": "our DFT code", "energy_above_hull_meV_per_atom": 37, "magnetic_order": "none"}, "notes_on_the_results": {"notes": ["Charges from +4 to −2 were calculated, in a supercell of 96 atoms whose images lie 10.5 Å apart. There, at one mean-value k-point, away from Γ, VASP relaxed 24 defect structures with PBEsol, and then, with r²SCAN, the best at each charge that the defect held. A relaxation stops, often at its first step in the second functional, once it is predicted to gain under 4 meV more in the first or 8 meV in the second, and that gain is counted. One that runs out of steps may have up to 50 meV left. The size correction (after Kumagai and Oba) uses a static permittivity of 10.8 to 15.2 by axis. Of three sites it is on the one that is lowest at a charge of −2, by 1.28 and 1.70 eV in PBEsol. Its other charges were started only there, and on another site its levels may differ. Of the four sites that O has, only three were calculated.", "The band edges are HSE06's, by our DFT code, 4.6 eV apart. Aligned by the mean electrostatic potential, HSE06's valence-band top lies 0.78 eV below r²SCAN's, and its conduction-band bottom 0.35 eV above r²SCAN's, whose gap is 3.45 eV with the supercell's settings. Unless it is said below, a deep level stays put while those edges move, so its depth changes by that edge's shift.", "The defect's levels aren't settled, since at a charge of +4 the whole cell rearranged. Started from the same rearrangement, the perfect supercell gains nothing that matters in PBEsol, so the rearrangement is the defect's own, and reaches too far for this cell.", "The study goes on without counting those runs of the defect, so none of the numbers below is settled. As the Fermi level rises through the gap, the defect's charge goes from +4 to +3, then +2, then −1, then −2. (+4/+3) lies 1.49 eV above the valence-band top and 3.09 eV below the conduction-band bottom. (+3/+2) lies 2.60 eV above the valence-band top and 1.98 eV below the conduction-band bottom. (+2/−1) lies 2.60 eV above the valence-band top and 1.98 eV below the conduction-band bottom. It takes more than one electron at once (negative U), and there the charge +1 lies 0.39 eV higher and 0 lies 0.07 eV higher. (−1/−2) lies 3.71 eV above the valence-band top and 0.87 eV below the conduction-band bottom.", "At a charge of −2, it has 3 Ga at 1.93 Å, where O had 3 Ga at 1.88 Å, and lies 0.5 Å off the site. At a charge of −1, with one unpaired electron and 75% of the atoms' spin on one C, it has 3 Ga at 1.92 Å, where O had 3 Ga at 1.88 Å. At a charge of +2, it has 1 O at 1.25 Å and 2 Ga at 1.95 to 2.02 Å, where O had 3 Ga at 1.88 Å (of which 1 Ga is now 2.70 Å away), and lies 0.4 Å off the site, and one O atom has moved 1.6 Å towards the defect's site. At a charge of +3, with one unpaired electron and 83% of the atoms' spin on one C, two O and two Ga, it has 2 O at 1.34 to 1.41 Å and 1 Ga at 2.05 Å, where O had 3 Ga at 1.88 Å (of which 2 Ga are now 2.09 to 2.96 Å away), and lies 0.8 Å off the site, and one O atom has moved 2.0 Å towards the defect's site. At a charge of +4, it has 1 O at 1.14 Å, where O had 3 Ga at 1.88 Å (of which 3 Ga are now 2.37 to 3.57 Å away), and lies 2.0 Å off the site, and one O atom has moved 2.0 Å towards the defect's site.", "Formation energy, not settled: 3.07 eV with the Fermi level in mid-gap (−5.29 eV at the valence-band top and 1.15 eV at the conduction-band bottom), under the conditions of growth that favour the defect most, with chemical potentials, counted from the elements at 0 K, of 0.00 eV for C and −3.38 eV for O, in equilibrium with elemental C, solid Ba₂Ga₆O₁₁ from the Materials Project, solid BaGa₁₂O₁₉ from the Materials Project and solid GaO from our own calculations. Where the energy is below zero, the defect would form until it had moved the Fermi level. These energies put the crystal 31 meV per atom above its competing phases of other formulas, so it is taken as level with them, which narrows the chemical potentials' range or fixes them.", "At a charge of −1 the defect can capture a hole from the valence-band top, which frees 2.53 eV. Its luminescence isn't settled, since its levels aren't, so these numbers are only for information. The atoms then move, by 11.1 amu^½ Å in mass-weighted distance, and give 1.58 eV to phonons, so the emission peaks at 0.95 eV. Of that relaxation, 0.37 eV is the correction for the cell's size, mostly for the ions' polarisation beyond it. The motion and its forces are only those within the cell. By the forces that set off that motion, the phonons' mean energy is 31 meV, and so the Huang–Rhys factor is 50. That makes the band 0.53 eV wide at half its height in the cold, and 0.71 eV at 300 K. The two states' parabolas cross 0.14 eV up, which is the classical barrier to capture without light. Any error in HSE06's gap passes into these energies. This capture is at the level (0/−1), 2.53 eV above the valence-band top and 2.05 eV below the conduction-band bottom. That isn't among the levels above, since the state at a charge of 0 misses being stable by 0.07 eV where it comes nearest. In that state, it has 1 O at 1.60 Å and 3 Ga at 1.95 to 2.06 Å, where O had 3 Ga at 1.88 Å, and lies 0.6 Å off the site, and one O atom has moved 1.4 Å towards the defect's site.", "At a charge of +4 at least one starting structure didn't settle, or rearranged the whole cell, and is left out.", "These further numbers aren't settled. Another state at a charge of +4 isn't counted, since the whole cell rearranged. If it is counted, then by r²SCAN's own states, at +4, +3, +2, +1, 0, −1 and −2, (+4/−1) lies 1.92 eV below the conduction-band bottom. The formation energy in mid-gap is then 2.48 eV, under the conditions of growth that favour the defect most.", "No charge more positive than +4 was calculated, though it may reach one, so a level may be missing, and the formation energy too high. At a charge of +4 it has moved so far that it is really an interstitial beside a vacancy. Only the nearest neighbours are listed, so longer bonds may be left out.", "The remaining notes are on the crystal's structure and ground state.", "The crystal lies 37 meV per atom above another structure of this formula, one built by analogy with a form of BaFe₄O₇, in space group P6_3/m."]}, "run_times": {"this_property": ["Our DFT code, r²SCAN single point (24 atoms, 32 k-points): 17 s on 4 vCPUs (AMD EPYC).", "Our DFT code, HSE06 single point (24 atoms, 18 k-points): 84 s on 16 vCPUs (AMD EPYC).", "Our DFT code, r²SCAN single point with band energies (24 atoms, 64 k-points, bands at 4 k-points): 24 s on 4 vCPUs (AMD EPYC).", "Our DFT code, r²SCAN DFPT Γ-point phonons, permittivity and Born charges with their ground state (24 atoms, 32 k-points, further k-points of its own for the field's response): 2.0 min on 16 vCPUs (AMD EPYC).", "pydefect, finite-size charge corrections, 33 runs: 2 to 3 s each on 4 vCPUs (AMD EPYC), summing to 85 s.", "Its runs, timed or not, include those on the perfect crystal, and any on an element, but not those behind its hull of competing phases."]}}